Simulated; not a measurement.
{"formula": "BaRhAsF", "space_group": "P4/nmm", "property": "Bader charges", "method": {"name": "r²SCAN, with Bader's analysis of the density", "program": "our DFT code", "known_error": "In our tests on over 100 crystals, our DFT code's and VASP's mean charges of an element differed by 0.01 e in the median, and by about 0.3 e at most, in perchlorates, where our DFT code's match a calculation with all the electrons."}, "notes": ["A Bader charge is not an oxidation state: in a salt it's usually smaller, and in an alloy it also counts how the atoms share the space.", "Our own script averages the atoms' charges, and gives any maximum of the density on a bond between two like atoms of a non-metal or metalloid to those atoms.", "Electrons between the atoms, as in an electride, count as an atom's unless the density has a maximum there."], "caution": "The crystal's structure or ground state is in some doubt; see the notes after the results.", "values": {"mean_charges_e": {"Ba": 1.54, "Rh": -0.27, "As": -0.41, "F": -0.86}, "mean_basin_volumes_Å3": {"Ba": 24.6, "Rh": 19.0, "As": 24.1, "F": 14.9}}, "structure": {"origin_choice": 2, "cell": {"a": 4.215, "c": 9.304}, "sites": [["Ba", "2c", 0.25, 0.25, 0.3313], ["Rh", "2a", 0.75, 0.25, 0], ["As", "2c", 0.25, 0.25, 0.8644], ["F", "2b", 0.75, 0.25, 0.5]], "relaxed_in": "r²SCAN", "starting_structure": "a calculated one from the Alexandria database"}, "ground_state": {"method": "r²SCAN", "program": "our DFT code", "energy_above_hull_meV_per_atom": 0, "magnetic_order": "ferromagnetic", "kind_of_order_is_decided_in_this_method": false}, "notes_on_the_results": {"notes": ["The remaining notes are on the crystal's structure and ground state.", "The magnetic order is undecided, since the lowest states are too close to rank with confidence. DFT often gives a metal weak moments that the real one lacks, so this one's may not be real.", "The ground state leaves out spin–orbit coupling, which is strong on Rh, and can change or remove the moments, and with them the order and any gap."]}, "run_times": {"this_property": ["Our DFT code, r²SCAN single point with Bader charges (8 atoms, 576 k-points, spin-polarised): 72 s on 4 vCPUs (AMD EPYC)."]}}